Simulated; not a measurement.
{"formula": "BaRh6B4", "space_group": "P6/mmm", "property": "plasma frequency and Fermi velocity", "method": {"name": "r²SCAN", "program": "The DFT code and BoltzTraP2 26.3.1", "known_error": "In our tests on 28 metals, its plasma frequencies missed the measured ones by 13% in the median and were mostly too high, most of all in the magnets Fe and FeSn, at 1.7 and 2.6 times the measured."}, "notes": ["BoltzTraP2 interpolated the bands from 672 irreducible k-points. The sums over the Fermi surface are at 300 K, without spin–orbit coupling. The plasma frequency is Drude's, unscreened. All electrons are taken to have one mean free path λ, which isn't calculated. Correlations that make electrons heavier are left out."], "structure": {"cell": {"a": 5.72, "c": 5.584}, "sites": [["Ba", "1a", 0, 0, 0], ["Rh", "6i", 0.5, 0, 0.2537], ["B", "2c", "1/3", "2/3", 0], ["B", "2d", "1/3", "2/3", 0.5]], "relaxed_in": "r²SCAN", "starting_structure": "a calculated one, made by putting other elements into a structure from the Materials Project or the Crystallography Open Database and relaxing it with the learned potential PET-OMat"}, "values": {"plasma_frequency_eV": 4.42, "rms_fermi_velocity_1e5_m_per_s": 6.7, "resistivity_times_mean_free_path_1e-16_ohm_m2": 17.3, "lowest_plasma_frequency_eV": 3.5, "highest_plasma_frequency_eV": 5.84, "resistivity_times_mean_free_path_along_best_axis_1e-16_ohm_m2": 10.6, "resistivity_times_mean_free_path_along_worst_axis_1e-16_ohm_m2": 25.4}, "ground_state": {"method": "r²SCAN", "program": "dft", "energy_above_hull_meV_per_atom": 56, "magnetic_order": "none"}, "notes_on_the_results": {"notes": ["The plasma frequency is 3.50 eV in the ab plane and 5.84 along c, with a root mean square of 4.42. On their own k-mesh, these sums have 0.24 states per eV and atom at the Fermi level.", "The resistivity times λ is 25.4 × 10⁻¹⁶ Ω m² in the ab plane and 10.6 along c, with a harmonic mean of 17.3."]}, "run_times": {"this_property": ["r²SCAN single point with band energies (11 atoms, 7×7×7 k-mesh, bands at 50 k-points): 14 s on 4 vCPUs (AMD EPYC).", "r²SCAN single point with band energies, 6 runs (11 atoms, 7×7×7 k-mesh): from 9 s (bands at 133 k-points) to 19 s (bands at 320 k-points) on 16 vCPUs (AMD EPYC), summing to 80 s.", "BoltzTraP2, band interpolation and Boltzmann transport, 4 runs (11 atoms, 9 bands): from 6 s (50 irreducible k-points) to 8 s (672 irreducible k-points) on 4 vCPUs (AMD EPYC), summing to 27 s.", "Together these used 24 vCPU-minutes."]}}